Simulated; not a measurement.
{"formula": "Sr2RhN", "space_group": "P4/mmm", "property": "Bader charges", "method": {"name": "r²SCAN+rVV10, with Bader's analysis of the density", "program": "our DFT code", "known_error": "In our tests on over 100 crystals, our DFT code's and VASP's mean charges of an element differed by 0.01 e in the median, and by about 0.3 e at most, in perchlorates, where our DFT code's match a calculation with all the electrons."}, "notes": ["A Bader charge is not an oxidation state: in a salt it's usually smaller, and in an alloy it also counts how the atoms share the space.", "Our own script averages the atoms' charges, and gives any maximum of the density on a bond between two like atoms of a non-metal or metalloid to those atoms.", "Electrons between the atoms, as in an electride, count as an atom's unless the density has a maximum there."], "structure": {"cell": {"a": 5.32, "c": 3.786}, "sites": [["Sr", "2e", 0, 0.5, 0.5], ["Rh", "1a", 0, 0, 0], ["N", "1b", 0, 0, 0.5]], "relaxed_in": "r²SCAN+rVV10", "starting_structure": "a calculated one from the Alexandria database"}, "values": {"mean_charges_e": {"Sr": 1.19, "Rh": -0.84, "N": -1.39}, "mean_basin_volumes_Å3": {"Sr": 25.8, "Rh": 37.8, "N": 13.2}, "electrons_outside_the_atoms_per_formula_unit": 0.16}, "ground_state": {"method": "r²SCAN+rVV10", "program": "our DFT code", "energy_above_hull_meV_per_atom": 37, "magnetic_order": "none"}, "notes_on_the_results": {"notes": ["The density has maxima away from the nuclei, whose 0.16 electrons per formula unit belong to no atom.", "The basins leave out 4% of the cell, where the density is under 0.001 electrons per bohr³ or belongs to no atom."]}, "run_times": {"this_property": ["Our DFT code, r²SCAN+rVV10 single point with Bader charges (4 atoms, 1,944 k-points): 16 s on 4 vCPUs (AMD EPYC)."]}}